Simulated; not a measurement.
{"formula": "NiRh3Pt12", "space_group": "P4/mmm", "property": "electric field gradients and quadrupole couplings", "method": {"name": "r²SCAN", "program": "dft", "known_error": "In our tests on 74 crystals, none a known magnet or with a U, 83 quadrupole couplings lay typically 10% from the measured ones, but small ones can be far off, and in four salts with nearly degenerate d orbitals Fe's Mössbauer splittings were mostly 1.6 to 3 times too large."}, "notes": ["Spin–orbit coupling is left out, which can move the gradients at and beside Pt. In our tests it moved some heavy elements' by next to nothing, and Bi's in Bi₂Se₃ by over half.", "The gradients are those of the magnetic state, whose order, uneven filling of the orbitals or slight distortion can give a site a gradient or an asymmetry that the structure's symmetry forbids.", "The remaining notes are on the crystal's structure and ground state.", "The magnetic orders were compared without spin–orbit coupling, which is strong on Rh, and can change which is lowest.", "r²SCAN can give a metal moments that are too large, or that the real one lacks, and can choose the wrong order."], "caution": "Some of these results are doubtful; see the notes after them.", "values": {"sites": null}, "structure": {"cell": {"a": 3.894, "c": 15.606}, "sites": [["Ni", "1a", 0, 0, 0], ["Rh", "1b", 0, 0, 0.5], ["Rh", "2g", 0, 0, 0.2487], ["Pt", "1c", 0.5, 0.5, 0], ["Pt", "1d", 0.5, 0.5, 0.5], ["Pt", "2h", 0.5, 0.5, 0.2477], ["Pt", "4i", 0, 0.5, 0.1219], ["Pt", "4i", 0, 0.5, 0.3742]], "relaxed_in": "r²SCAN", "starting_structure": "a calculated one from the Alexandria database"}, "ground_state": {"method": "r²SCAN", "program": "dft", "energy_above_hull_meV_per_atom": 10, "magnetic_order": "ferromagnetic"}, "notes_on_the_results": {"notes": ["The gradients are for atoms at rest. Vzz is the tensor's principal value of largest size, in 10²¹ V/m², and η its asymmetry. A site's number counts its element's sites in the structure's order. None is given as a value, since a gradient at Pt didn't settle.", "At Pt1, Vzz = −4.02 along c and η = 0.", "At Pt2, Vzz = −0.85 along c and η = 0. A coarser mesh of k-points changes it by 6%.", "At Pt3, Vzz = −0.91 along c and η = 0. A coarser mesh of k-points changes it by 13%.", "At Pt4, Vzz = −2.03 at right angles to c and η = 0.60.", "The gradient at Pt5 didn't settle, since its Vzz of about −0.65 changes by 0.19 on a coarser mesh of k-points.", "By Löwdin's projections, Pt1's d orbitals hold 8.94 electrons, and dxy + dx²−y² − (dxz + dyz)/2 − dz² is +0.08, with z along the axis of Vzz; Pt3's d orbitals hold 8.91 electrons, and dxy + dx²−y² − (dxz + dyz)/2 − dz² is +0.01, with z along the axis of Vzz; Pt4's d orbitals hold 8.94 electrons, and dxy + dx²−y² − (dxz + dyz)/2 − dz² is +0.06, with z along the axis of Vzz. These counts move charge from anions to cations, so they compare only between sites with like neighbours, and to about 0.03 electron. A positive imbalance makes Vzz more positive, but uneven p orbitals, which aren't counted, often outweigh it.", "Vzz at other sites: Ni −5.53, Rh1 +1.02, Rh2 −0.52.", "At another element's site that isn't called unsure, a coarser mesh of k-points may change the gradient by up to a quarter, or by 0.04 × 10²¹ V/m² where it is small."]}, "run_times": {"this_property": ["r²SCAN single point with electric field gradients, 2 runs (16 atoms, spin-polarised, 800 eV cutoff): 71 s (392 k-points) and 1.9 min (768 k-points) on 16 vCPUs (AMD EPYC).", "r²SCAN single point (16 atoms, 864 k-points, spin-polarised): 2.0 min on 16 vCPUs (Intel Xeon).", "Together these used 82 vCPU-minutes."]}}